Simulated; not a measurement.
{"formula": "Ba4AgF10", "space_group": "R-3m", "property": "dielectric response", "method": {"name": "PBEsol+U (U = 5 eV on Ag) perturbation theory, at 0 K, in its magnetic order", "program": "dft", "known_error": "In our tests of PBEsol on magnetic insulators, nearly all with a U, the electronic permittivity was typically 17% above the measured one (17 crystals, whose mean errors ran from 5 to 40%), and the static one typically 15% off, mostly too high, and at worst by about 43% (19, many measured at room temperature), but no tested crystal had a moment on a 4d or 5d metal."}, "notes": ["The indices and the reflectance, at normal incidence, hold well below the gap and above the vibrations, and the polarisability is by Clausius and Mossotti's relation. A single permittivity is a mean over directions, and the single index and the reflectance follow from the mean electronic permittivity. The principal indices are listed lowest first, and the birefringence is their spread.", "Tensors have x along a and y in the plane of a and b, and a Born tensor is that of the atom at its site's listed position, with a row for each direction of the field. An element's sites are numbered in the structure's order.", "The listed frequencies are harmonic, at Γ and transverse, with each degenerate set given once. Stability away from Γ wasn't calculated.", "The remaining notes are on the crystal's structure and ground state.", "r²SCAN can choose the wrong magnetic order, or give one to a crystal that really has none."], "caution": "Some of these results are doubtful; see the notes after them.", "structure": {"cell": {"a": 4.363, "c": 50.384}, "sites": [["Ag", "3a", 0, 0, 0], ["Ba", "6c", 0, 0, 0.2023], ["Ba", "6c", 0, 0, 0.3928], ["F", "6c", 0, 0, 0.0414], ["F", "6c", 0, 0, 0.149], ["F", "6c", 0, 0, 0.2559], ["F", "6c", 0, 0, 0.3427], ["F", "6c", 0, 0, 0.4466]], "relaxed_in": "r²SCAN", "starting_structure": "a calculated one from the Alexandria database"}, "values": {"static_permittivity": 13.3, "electronic_permittivity": 3.09, "ionic_permittivity": 10.2, "refractive_index": 1.76, "principal_refractive_indices": [1.641, 1.813, 1.813], "birefringence": 0.172, "reflectance_below_the_gap": 0.075, "electronic_polarisability_Å3_per_formula_unit": 26.5, "static_permittivity_tensor": [[15.7, 0, 0], [0, 15.7, 0], [0, 0, 8.51]], "electronic_permittivity_tensor": [[3.29, 0, 0], [0, 3.29, 0], [0, 0, 2.69]], "born_charges_e": [{"site": "Ag", "mean": 2.27, "tensor": [[2.4, 0, 0], [0, 2.4, 0], [0, 0, 2.0]]}, {"site": "Ba1", "mean": 2.72, "tensor": [[2.63, 0, 0], [0, 2.63, 0], [0, 0, 2.9]]}, {"site": "Ba2", "mean": 2.63, "tensor": [[2.51, 0, 0], [0, 2.51, 0], [0, 0, 2.86]]}, {"site": "F1", "mean": -1.1, "tensor": [[-0.97, 0, 0], [0, -0.97, 0], [0, 0, -1.35]]}, {"site": "F2", "mean": -1.36, "tensor": [[-1.31, 0, 0], [0, -1.31, 0], [0, 0, -1.46]]}, {"site": "F3", "mean": -1.35, "tensor": [[-1.31, 0, 0], [0, -1.31, 0], [0, 0, -1.43]]}, {"site": "F4", "mean": -1.31, "tensor": [[-1.42, 0, 0], [0, -1.42, 0], [0, 0, -1.1]]}, {"site": "F5", "mean": -1.36, "tensor": [[-1.32, 0, 0], [0, -1.32, 0], [0, 0, -1.43]]}], "infrared_active_frequencies_cm-1": [41, 76, 82, 83, 149, 184, 193, 204, 223, 228, 250, 272, 301, 431], "permittivity_that_each_adds": [0.0, 1.85, 0.01, 3.72, 0.19, 2.23, 1.68, 0.42, 0.01, 0.02, 0.06, 0.01, 0.01, 0.04], "other_optical_frequencies_cm-1": [39, 62, 78, 135, 169, 191, 206, 218, 235, 235, 242, 268, 312, 392], "highest_polar_longitudinal_frequency_cm-1": 448}, "ground_state": {"method": "r²SCAN", "program": "dft", "energy_above_hull_meV_per_atom": 55, "magnetic_order": "ferromagnetic", "kind_of_order_is_decided_in_this_method": false}, "notes_on_the_results": {"notes": ["In r²SCAN the gap is under 0.3 eV, so the crystal was relaxed again in PBEsol+U, with a U of 5 eV on Ag. These results are for that crystal, and the structure that is given is the one from which it began. The new cell is 2.2% smaller, and its gap on the k-mesh is 0.35 eV.", "The least direct gap is only 0.84 eV in PBEsol+U, whose gaps are usually too narrow, so the electronic permittivity and the figures that grow with it may be too large. In our tests r²SCAN's ε∞ was 7% above measurement in GaAs, but 29% in Cu₂O, whose band edge has d states.", "Of the 10.2 that the ions add to the mean permittivity, 3.72 comes from the vibration at 83 cm⁻¹ (kinetic energy 78% F and 21% Ba), 2.23 from that at 184 cm⁻¹ (80% F and 20% Ba) and 1.85 from that at 76 cm⁻¹ (66% Ag, 20% Ba and 15% F). The polar vibrations' mean frequency, weighted by what each adds and taken over inverse squares, is 102 cm⁻¹.", "The lowest optical vibration's kinetic energy is 82% Ba and 18% F, and the highest one's 77% F and 21% Ag.", "With so narrow a gap the electronic permittivity can be far off.", "The structure's symmetry forbids piezoelectricity.", "The remaining notes are on the crystal's structure and ground state.", "The magnetic order is undecided, since the lowest states are too close to rank with confidence.", "Without a U, the gap in r²SCAN of a compound with moments on an open d shell can be several times too narrow."]}, "run_times": {"this_property": ["PBEsol+U single point, 6 runs (15 atoms, spin-polarised): from 7 s (25 k-points, light settings) to 31 s (200 k-points) on 4 vCPUs (Intel Xeon), summing to 97 s.", "PBEsol+U search for the lowest filling of the orbitals, 2 runs (15 atoms, 16 k-points, spin-polarised, light settings): 8 to 9 s each on 4 vCPUs (Intel Xeon).", "PBEsol+U relaxation (15 atoms, 100 k-points, spin-polarised, 6 steps): 21 s on 16 vCPUs (Intel Xeon).", "PBEsol+U single point with band energies (15 atoms, 169 k-points, bands at 61 k-points, spin-polarised): 36 s on 16 vCPUs (AMD EPYC).", "PBEsol+U single point with band energies (15 atoms, 169 k-points, bands at 19 k-points, spin-polarised): 29 s on 4 vCPUs (Intel Xeon).", "PBEsol+U DFPT Γ-point phonons, permittivity and Born charges with their ground state (15 atoms, 100 k-points, further k-points of its own for the field's response, spin-polarised): 64 s on 16 vCPUs (AMD EPYC).", "Together these used 42 vCPU-minutes."]}}